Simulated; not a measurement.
{"formula": "K2Pb2Ge2O7", "space_group": "P-3", "property": "Bader charges", "method": {"name": "r²SCAN, with Bader's analysis of the density", "program": "our DFT code", "known_error": "In our tests on over 100 crystals, our DFT code's and VASP's mean charges of an element differed by 0.01 e in the median, and by about 0.3 e at most, in perchlorates, where our DFT code's match a calculation with all the electrons."}, "notes": ["Sites are numbered by element in the order of the structure's list, and are given only where an element's atoms differ by 0.05 e or more.", "A Bader charge is not an oxidation state: in a salt it's usually smaller, and in an alloy it also counts how the atoms share the space.", "Our own script averages the atoms' charges, and gives any maximum of the density on a bond between two like atoms of a non-metal or metalloid to those atoms.", "The values leave out spin–orbit coupling.", "The remaining notes are on the crystal's structure and ground state.", "The gap in r²SCAN is typically 20 to 30% too narrow, by our tests."], "structure": {"cell": {"a": 5.786, "c": 7.911}, "sites": [["K", "2d", "1/3", "2/3", 0.4241], ["Pb", "2d", "1/3", "2/3", 0.8816], ["Ge", "2c", 0, 0, 0.2255], ["O", "1a", 0, 0, 0], ["O", "6g", 0.1156, 0.3274, 0.708]], "relaxed_in": "r²SCAN", "starting_structure": "a calculated one from the Materials Project"}, "values": {"mean_charges_e": {"K": 0.87, "Pb": 1.25, "Ge": 2.46, "O": -1.31}, "charges_of_unlike_sites_e": {"O1": -1.4, "O2": -1.29}, "mean_basin_volumes_Å3": {"K": 19.6, "Pb": 27.7, "Ge": 8.2, "O": 16.9}}, "ground_state": {"method": "r²SCAN", "program": "our DFT code", "energy_above_hull_meV_per_atom": 0, "magnetic_order": "none"}, "run_times": {"this_property": ["Our DFT code, r²SCAN single point with Bader charges (13 atoms, 192 k-points): 22 s on 4 vCPUs (AMD EPYC)."]}}